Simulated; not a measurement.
{"formula": "CaBr2", "space_group": "Pnnm", "property": "relaxed structure and ground state", "method": {"name": "PBEsol", "program": "dft", "in_general": "The crystal is relaxed with density functional theory in a plane-wave PAW code, using PBEsol, a GGA functional, with spin. DFT starts from a learned potential's guess (PET-MAD or PET-OMat) where that lies near the starting structure, and from the starting structure too where the guess goes far. A few collinear magnetic orders are tried wherever a moment survives, and the relaxation keeps the starting symmetry unless such an order lowers it. All this is at 0 K, for perfectly ordered crystals, without zero-point energy, spin–orbit coupling, a Hubbard U or long-range dispersion forces."}, "structure": {"cell": {"a": 6.512, "b": 6.844, "c": 4.297}, "sites": [["Ca", "2a", 0, 0, 0], ["Br", "4g", 0.2614, 0.3407, 0]], "relaxed_in": "PBEsol", "starting_structure": "a measured one from the Crystallography Open Database", "before_relaxation": {"space_group": "Pnnm", "cell": {"a": 6.584, "b": 6.871, "c": 4.342}, "sites": [["Ca", "2a", 0, 0, 0], ["Br", "4g", 0.275, 0.325, 0]]}}, "values": {"volume_Å3_per_atom": 31.92, "density_g_per_cm3": 3.47, "formation_energy_eV_per_atom": -2.033, "band_gap_eV": 4.52, "least_direct_gap_eV": 4.52, "magnetic_order": "none"}, "measured": ["Measured at an unlisted temperature: a = 6.584 Å, b = 6.871 Å and c = 4.342 Å (Brackett et al., Journal of Inorganic and Nuclear Chemistry 25, 1295, 1963; COD 4031227). The relaxed volume is 2.5% smaller. In the measured cell, the relaxed fractional coordinates put every atom within 0.14 Å of its measured place."], "notes_on_the_results": {"notes": ["Relaxed CaBr₂: space group Pnnm, 6 atoms in the primitive cell, 31.92 Å³ per atom, 3.47 g/cm³", "Neighbours: Ca has 6 Br (4 at 2.87 and 2 at 2.89 Å) [CaBr₆ octahedron, angles 83 to 97°]. Br has 3 Ca (2 at 2.87 and 1 at 2.89 Å).", "Formation energy: −2.033 eV per atom, from fcc Ca (space group Fm-3m) and solid Br₂ (space group Cmce).", "Magnetism: no moments survive from a start with parallel spins.", "Band gap (PBEsol): 4.52 eV, direct, at Γ."]}, "run_times": {"this_calculation": ["PBEsol single point, 2 runs (6 atoms): 7 s (48 k-points, spin-polarised) and 8 s (192 k-points) on 4 vCPUs (Intel Xeon).", "PBEsol relaxation (6 atoms, 48 k-points, 5 steps): 8 s on 4 vCPUs (Intel Xeon).", "PBEsol single point with band energies, 2 runs (6 atoms, 54 k-points): 6 s (bands at 11 k-points) and 12 s (bands at 87 k-points) on 4 vCPUs (Intel Xeon).", "Together these used 2.7 vCPU-minutes."]}}